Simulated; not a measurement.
{"formula": "KAmNb4O12", "space_group": "Amm2", "property": "effective masses", "method": {"name": "r²SCAN without spin–orbit coupling or phonons, as the bare bands' conductivity masses, averaged over each edge's carriers at 300 K", "program": "The DFT code and BoltzTraP2 26.3.1"}, "notes": ["A carrier's mass is the harmonic mean over directions.", "The distance to the next band is the least at one k-point, among the states within 0.1 eV of the edge.", "A density-of-states mass is that of one band with both spins which would hold as many carriers.", "The moments are held in their order, which a real crystal may have lost at 300 K. Another order, even of nearly the same energy, can halve or double a heavy mass.", "The calculated cell is nearly 4 copies of a smaller one. That folds the bands, so the next band can be the same one, brought from another wavevector.", "In reality an actinide's 5f bands are much changed by spin–orbit coupling and by correlation, which are left out, so the figures for any edge that is made of them are only a rough guide.", "The remaining notes are on the crystal's structure and ground state.", "Nearly all the compounds of Am from which the hull is built are copies of like elements' compounds, so a missing competing phase is likelier than usual.", "A partly filled 5f shell has several states in r²SCAN, and a calculation can end in one that is up to 0.1 eV per atom above the lowest, with another gap and another ranking of the magnetic orders. In our tests against measurement, r²SCAN bound trivalent americium too weakly, by about 0.8 eV for each Am atom, and tetravalent by 0.4. So it can make americium divalent where it really isn't.", "The ground state's moments on americium are the spins alone, without the orbital moments that spin–orbit coupling brings. In trivalent americium, the usual kind, the orbital moment cancels the spin, so americium may really have no moment.", "r²SCAN puts the filled 5f levels of americium too high and the empty ones too low, so the real gap may be much wider than r²SCAN's, as it was by 1.5 to 2 eV in our tests of three dioxides.", "With spin–orbit coupling a gap in r²SCAN is usually too narrow, so it needn't be nearer the real one than the gap without.", "r²SCAN can choose the wrong magnetic order, or give one to a crystal that really has none."], "caution": "Some of these results are doubtful; see the notes after them.", "structure": {"cell": {"a": 7.812, "b": 7.803, "c": 7.999}, "sites": [["K", "2a", 0, 0, -0.0023], ["Am", "2b", 0.5, 0, 0.4796], ["Nb", "8f", 0.2487, 0.2493, 0.7475], ["O", "4c", 0.2288, 0, 0.2404], ["O", "4c", 0.2994, 0, 0.7142], ["O", "4d", 0, 0.2191, 0.7344], ["O", "4e", 0.5, 0.2089, 0.2407], ["O", "8f", 0.2652, 0.2525, 0.983]], "relaxed_in": "r²SCAN", "starting_structure": "a guess, made by putting other elements into another crystal's structure, with its cell estimated from like compounds, by learned potentials and a fit to DFT's volumes"}, "values": {"electron_mass_mₑ": 10, "electron_masses_by_direction_mₑ": {"along a": 5.1, "along c": 20, "along b": 21}, "electron_density_of_states_mass_mₑ": 6.8, "effective_density_of_conduction_states_at_300_K_per_cm3": 4.4e+20, "distance_to_the_next_conduction_band_of_its_spin_eV": 0.62, "distance_to_the_conduction_bottom_of_the_other_spin_eV": 0.63, "hole_mass_mₑ": 4.6, "hole_masses_by_direction_mₑ": {"along b": 3.1, "along c": 3.5, "along a": 23}, "hole_density_of_states_mass_mₑ": 5.3, "effective_density_of_valence_states_at_300_K_per_cm3": 3e+20, "distance_to_the_next_valence_band_of_its_spin_eV": 0.06, "distance_to_the_valence_top_of_the_other_spin_eV": 1.13}, "ground_state": {"method": "r²SCAN", "program": "dft", "energy_above_hull_meV_per_atom": 77, "magnetic_order": "ferromagnetic", "kind_of_order_is_decided_in_this_method": false}, "notes_on_the_results": {"notes": ["The gap of these bands, 0.50 eV, is well under HSE06's, 2.62, so their edges may be other states than the real ones, or have other shapes.", "The remaining notes are on the crystal's structure and ground state.", "The magnetic order is undecided, since the lowest states are too close to rank with confidence.", "The gap depends on the order: in r²SCAN and on the same k-points, another state, with opposed spins and no net moment, has a gap that is 0.25 eV wider."], "on_the_method": {"known_error": "We have no test on magnets or on bands as narrow as its electrons' and holes', whose masses depend strongly on the functional, and whose real carriers often hop as small polarons."}}, "run_times": {"this_property": ["r²SCAN single point with band energies, 5 runs (18 atoms, 256 k-points, spin-polarised): from 1.8 min (bands at 50 k-points) to 5.5 min (bands at 264 k-points) on 16 vCPUs (Intel Xeon), summing to 17 min.", "BoltzTraP2, band interpolation and Boltzmann transport (18 atoms, 4 bands, 536 irreducible k-points): 7 s on 4 vCPUs (Intel Xeon).", "Together these used 4.6 vCPU-hours."]}}